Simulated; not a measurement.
{"formula": "MgSn2As2", "space_group": "R-3m", "property": "band gap", "method": {"name": "HSE06, without phonons or spin–orbit coupling, but for the values that name the coupling", "program": "dft", "known_error": "In our tests HSE06 closed several narrow gaps, of up to 0.3 eV, and an optical one of 0.75 eV. A zero can also be false where the real crystal has a lower symmetry."}, "values": {"band_gap_eV": 0.0, "band_gap_with_spin_orbit_eV": 0.0}, "structure": {"cell": {"a": 4.042, "c": 25.141}, "sites": [["Mg", "3a", 0, 0, 0], ["Sn", "6c", 0, 0, 0.2112], ["As", "6c", 0, 0, 0.397]], "relaxed_in": "r²SCAN+rVV10", "starting_structure": "a guess, made by putting other elements into another crystal's structure, and relaxing or resizing it with learned potentials"}, "ground_state": {"method": "r²SCAN+rVV10", "program": "dft", "energy_above_hull_meV_per_atom": 38, "band_gap_eV": 0.0, "band_gap_with_spin_orbit_eV": 0.0, "magnetic_order": "none"}, "notes_on_the_results": {"notes": ["When HSE06 is made self-consistent with spin–orbit coupling, there is still no gap."]}, "run_times": {"this_property": ["HSE06 single point with band energies (5 atoms, 196 k-points, bands at 4 k-points): 62 s on 16 vCPUs (AMD EPYC).", "r²SCAN+SOC single point with band energies (5 atoms, 256 k-points, with a search for the band edges over many further k-points): 6 s on 16 vCPUs (AMD EPYC).", "HSE06+SOC single point with band energies (5 atoms, 196 k-points, bands at 4 k-points): 4.8 min on 16 vCPUs (AMD EPYC).", "r²SCAN single point, 2 runs (5 atoms): 5 s (100 k-points) and 11 s (800 k-points) on 4 vCPUs.", "r²SCAN single point with band energies (5 atoms, 400 k-points, bands at 213 k-points): 14 s on 4 vCPUs (AMD EPYC).", "Together these used 96 vCPU-minutes."]}}